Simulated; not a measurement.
{"formula": "La2WC3", "space_group": "Cmce", "property": "refractive index and optical absorption", "method": {"name": "r²SCAN by independent particles, moved to HSE06's gap, without excitons, local fields, phonons or spin–orbit coupling", "program": "dft", "known_error": "In our tests on 54 crystals with direct gaps over 1.2 eV, it missed the refractive index measured below the gap by 3% on average, while Abbe numbers were about a quarter too high, and absorption near the edge was often only half the measured."}, "notes": ["If p, d or f levels of W form a band edge, spin–orbit coupling mixes them, which can brighten a weak or forbidden transition, though not one that parity forbids, and can shrink the spread between polarisations. r²SCAN misplaces the f levels of La, so the transitions from or to them are unreliable.", "Coordinates of k are in the reciprocal axes of the conventional cell.", "The remaining notes are on the crystal's structure and ground state.", "In an intermetallic compound, boride, carbide or silicide of a transition metal, the gap in r²SCAN can be too wide as well as too narrow."], "values": {"refractive_index_at_long_wavelengths": 4.25, "electronic_permittivity": 18.0, "refractive_index_at_589_nm": 3.68, "refractive_index_at_589_nm_by_polarisation": {"along a": 3.61, "along b": 4.03, "along c": 3.41}, "birefringence_at_long_wavelengths": 0.331, "birefringence_at_589_nm": 0.622, "abbe_number": null, "onset_of_direct_absorption_at_1_per_μm_eV": 0.56, "onset_above_band_gap_eV": 0.17, "onset_of_direct_absorption_at_10_per_μm_eV": 1.15, "direct_absorption_at_589_nm_per_μm": 40, "efficiency_of_an_ideal_solar_cell_0.5_μm_thick_by_direct_absorption_percent": 8.7}, "structure": {"cell": {"a": 5.956, "b": 11.509, "c": 12.801}, "sites": [["La", "8f", 0, 0.0476, 0.1469], ["La", "8f", 0, 0.1384, 0.5784], ["W", "8f", 0, 0.2501, 0.8383], ["C", "8e", 0.25, 0.3003, 0.25], ["C", "8f", 0, 0.0821, 0.369], ["C", "8f", 0, 0.1555, 0.963]], "relaxed_in": "r²SCAN", "starting_structure": "a calculated one from the Alexandria database"}, "ground_state": {"method": "r²SCAN", "program": "dft", "energy_above_hull_meV_per_atom": 0, "magnetic_order": "none"}, "notes_on_the_results": {"notes": ["Every transition is moved up by 0.12 eV, which makes the least direct gap 0.49 eV, as in HSE06. The band gap in HSE06 is 0.39 eV, and without phonons nothing is absorbed between the two.", "The transition across r²SCAN's least direct gap, at the zone-boundary point k = (0, 1, 0), is weak: its Kane energy 2|p|²/m is 0.73 eV, as a mean over polarisations (0.00 along a, 0.00 along b and 2.2 along c). The first transition at that point whose mean Kane energy is 1 eV or more lies 0.62 eV higher.", "Some polarisation reaches 1 per μm at 0.51 eV, and at 0.69 eV all of them do, a spread of 0.18 eV. By axis, it is first reached at 0.56 eV along a, 0.69 eV along b and 0.51 eV along c.", "Up to 7 eV, the mean ε₂, smoothed by 0.1 eV, has a peak of 16 at 1.8 eV.", "Light of 589 nm lies above the direct gap, so the index there is the real part of a complex one, which we haven't tested and which can change fast with the wavelength. The mean index doesn't rise from 656 nm to 486, where it is 3.88 and 3.27, so it has no Abbe number.", "Sunlight (AM1.5G) offers 67.1 mA/cm² above the band gap of 0.39 eV, of which a film 500 nm thick on a mirror, with no reflection at its front, absorbs 64.7 by direct transitions. With only the radiative loss of a perfect absorber with that gap, a film's efficiency would be 8.7%.", "The onsets share the error of HSE06's gap. In our tests on 27 semiconductors to which it gave under 1 eV, HSE06 missed the measured gap by 0.2 eV on average."]}, "run_times": {"this_property": ["HSE06 single point with band energies, 2 runs (24 atoms, 75 k-points): 56 s (bands at 4 k-points) and 60 s (bands at 5 k-points) on 32 vCPUs (Intel Xeon).", "r²SCAN single point with independent-particle optics (24 atoms, 80 k-points, 40-point k-mesh for the optics, 299 bands, k·p interpolation between the k-points): 6.4 min on 4 vCPUs (Intel Xeon).", "r²SCAN single point with independent-particle optics (24 atoms, 80 k-points, 1 k-point for the optics, 145 empty bands): 1.9 min on 4 vCPUs (Intel Xeon).", "Together these used 95 vCPU-minutes."]}}